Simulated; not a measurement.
{"molecule": "Sn(vinyl)", "what": "The cross section and rate for the ionisation of vinyltin by electrons, with its polarisability, in the gas", "formula": "C2H3Sn", "ligands": {"vinyl": "vinyl"}, "about": "Each species is calculated as one molecule in vacuum, in its lowest form found. Molecules are chosen to fill series, and some have never been made.", "series": ["The ions of M(vinyl), in the gas", "The ions of SnX, in the gas", "The ions of SnHₙ(vinyl), in the gas", "The ions of SnMeₙ(vinyl), in the gas", "The ions of Sn(vinyl)ₙ, in the gas"], "method": {"structure": "The lowest form found of the neutral, a doublet, from starts that the learned potential OrbMol-v2 proposed. It was relaxed in ωB97X-D3(BJ), in PySCF.", "cross_section": "The binary-encounter-Bethe (BEB) model of Kim and Rudd (Phys. Rev. A 50, 3954), a formula with no fitted constant, on the binding and kinetic energies of Hartree–Fock orbitals from PySCF 2.15.1. Those are in def2-TZVP. The level with the largest share (95%) of the orbital that ωB97X-D3(BJ)'s ion lacks is moved to ωB97M-V's vertical ionisation energy, as is any that lies above that, and the others keep Hartree–Fock's energies, which are often too deep. The rates depend strongly on those levels, so they're rougher than the peak. It's the total over all the ions that a collision gives, but leaves out excitation followed by autoionisation. Orbitals of like energies are listed together. Atoms beyond Ne have that basis uncontracted, and SBKJC core potentials, after Huo and Kim (Chem. Phys. Lett. 319, 576). Ionisation from those cores is left out.", "on_G₀W₀'s_levels": "The same sum, on ωB97X-D3(BJ)'s orbitals in that basis, with their binding energies from PySCF's G₀W₀ (density-fitted, by analytic continuation), and with no level moved. Each estimates a band of the photoelectron spectrum, without spin–orbit coupling, though beyond about 20 eV a real band often breaks up into satellites. Levels that DFT puts deeper than 40 eV only keep DFT's energies, and are marked so. A level's make-up is Löwdin's, in the free atoms' orbitals. Each spin has levels of its own, which only roughly stand for the ion's multiplets.", "dipole_and_polarisability": "ωB97M-V without its VV10 term, in PySCF, with all electrons in x2c-TZVPPall and diffuse functions. The polarisability is the electronic part alone, from the dipole in small static fields."}, "checks_against_measurements": ["On 13 measured peak cross sections of main-group molecules (etchants, CO2 and halides of Si, Ga, Ge and Sn), BEB on Hartree–Fock's levels is off by a mean of 1.54 Å² (20.6%), and it misses the limits that were set beforehand (20% in values, 50% in their differences, and 85% of those with the right sign). Its mean signed error is -9.8%, and its largest is 3.71 Å². Its differences between related molecules are 38% off, and 10 of the 11 that are clearly not zero have the right sign. On those 13, BEB on G₀W₀'s levels is off by 22.7%, and misses the limits too. On 7 more (alcohols, oxides of nitrogen and C2H2), which are too few to judge, the two are off by 12.5% and 20.6%, or 16.1% and 19.5% with a rough value for SiMe4.", "The rates, and the cross sections away from the peak, aren't checked.", "On 240 measured photoelectron bands up to 20 eV, of 50 small closed-shell molecules with no metal (matched in order), G₀W₀ is off by a mean of 0.24 eV (1.6%) and at most 1.0 eV, which passes the limit of 3% that was set beforehand. On 58 measured first bands of closed shells, many with heavy atoms, G₀W₀ is off by a mean of 0.15 eV (1.3%) and at most 0.5 eV, which passes the limit of 3% that was set beforehand. Radicals' aren't checked.", "On 16 measured polarisabilities (of hydrides, halides, three metallocenes and OsO4), ωB97M-V is off by a mean of 0.31 Å³ (3.6%), which passes the limit of 6% that was set beforehand, as do its trends. It had no case like this one, so this counts as unchecked."], "vertical_ionisation_energy_eV": {"ωB97M-V": 6.74, "PBE0-D3(BJ)": 6.77, "r²SCAN-D4": 6.85, "B2GP-PLYP-D3(BJ)": 6.71, "CCSD(T)": 6.78}, "Hartree–Fock_orbitals_[binding_eV,kinetic_eV,electrons]": [[6.9, 8.9, 1, "moved to the ionisation energy"], [9.0, 18.2, 1], [9.5, 21.0, 1], [10.3, 24.4, 2], [13.5, 19.8, 1], [14.3, 22.5, 1], [15.5, 31.1, 1], [15.9, 28.2, 1], [17.2, 24.3, 1], [17.4, 21.7, 1], [21.0, 32.6, 2], [27.9, 40.3, 2], [305.6, 435.9, 4]], "BEB_cross_section_Å²": {"8 eV": 0.426, "10 eV": 1.2, "12 eV": 2.32, "15 eV": 3.82, "20 eV": 5.97, "30 eV": 8.52, "50 eV": 9.95, "70 eV": 9.81, "100 eV": 9.02, "200 eV": 6.64, "500 eV": 3.69, "1000 eV": 2.19}, "its_peak": {"eV": 56, "Å²": 9.99}, "BEB_rate_coefficient_for_Maxwellian_electrons_m³_per_s": {"kT = 2 eV": {"value": 1.4e-15, "with_the_methods'_highest_and_lowest_ionisation_energies": [1.3e-15, 1.4e-15]}, "kT = 3 eV": {"value": 6.6e-15, "with_the_methods'_highest_and_lowest_ionisation_energies": [6.3e-15, 6.6e-15]}, "kT = 5 eV": {"value": 2.7e-14, "with_the_methods'_highest_and_lowest_ionisation_energies": [2.6e-14, 2.7e-14]}, "kT = 10 eV": {"value": 9.8e-14, "with_the_methods'_highest_and_lowest_ionisation_energies": [9.7e-14, 9.9e-14]}}, "on_G₀W₀'s_levels": {"G₀W₀_levels_[binding_eV,kinetic_eV,electrons,make-up]": [[6.7, 9.3, 1, "96% Sn 5p"], [9.0, 21.1, 1, "31% Sn 5p, 31% C 2p"], [9.3, 22.5, 1, "36% C 2p, 30% Sn 5p"], [10.4, 26.3, 2, "95% C 2p"], [13.0, 22.4, 1, "37% C 2p, 32% Sn 5s"], [13.4, 25.7, 1, "43% C 2p, 32% H 1s"], [14.4, 28.2, 2, "56% C 2p, 24% Sn 5s"], [15.8, 22.7, 1, "65% C 2p, 21% H 1s"], [15.9, 20.2, 1, "59% C 2p, 20% Sn 5s"], [18.8, 33.1, 2, "32% C 2s, 30% H 1s"], [24.0, 40.8, 2, "65% C 2s"], [279.5, 435.5, 4, "99% C 1s", "DFT's"]], "BEB_cross_section_Å²": {"8 eV": 0.417, "10 eV": 1.2, "12 eV": 2.3, "15 eV": 3.85, "20 eV": 6.21, "30 eV": 8.98, "50 eV": 10.5, "70 eV": 10.4, "100 eV": 9.52, "200 eV": 7.01, "500 eV": 3.89, "1000 eV": 2.31}, "its_peak": {"eV": 56, "Å²": 10.5}, "BEB_rate_coefficient_for_Maxwellian_electrons_m³_per_s": {"kT = 2 eV": 1.4e-15, "kT = 3 eV": 6.6e-15, "kT = 5 eV": 2.8e-14, "kT = 10 eV": 1e-13}, "agreement": "Its first level, at 6.74 eV, is 2% above ωB97M-V's vertical ionisation energy without its spin–orbit shift. Its peak is 5% above that on Hartree–Fock's levels, and its rate at kT = 3 eV is 1% above theirs."}, "in_ωB97M-V": {"dipole_moment_D": 0.53, "mean_polarisability_Å³": 11.7}, "atoms_in_ωB97X-D3(BJ)_Å": "Sn 0.000 0.000 0.000; C -1.345 -0.327 -2.712; C -0.725 0.576 -1.948; H -1.725 -0.096 -3.708; H -1.505 -1.348 -2.372; H -0.602 1.580 -2.354", "run_times": ["ωB97X-D3(BJ) relaxations of a neutral species, with its vibrations, and its single points in four functionals and with spin–orbit coupling, and its ions at that structure, its Hartree–Fock orbitals and its dipole in small fields, in PySCF (6 atoms): 337 s on 4 vCPUs (Intel Xeon).", "ωB97X-D3(BJ) single points of a neutral and its cation, with the neutral's Hartree–Fock orbitals and G0W0 levels, in PySCF (6 atoms): 60 s on 4 vCPUs (Intel Xeon)."]}